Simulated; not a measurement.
{"formula": "Ti3Pd", "space_group": "Pm-3n", "property": "magnetic ground state among collinear orders", "method": {"name": "r²SCAN", "program": "dft", "known_error": "On metals with no moment on V to Ni or in an f shell in our tests, it told rightly whether a magnet has a net moment or is an antiferromagnet in 4 of 7, gave moments to 7 of 18 that have no magnetic order, and made weak magnets' moments several times too large. Its competing phases and elements may have used one too. Put on one zero, their energies agreed within 0.13 meV per atom in nine of ten, but about one magnetic run in fifty ended in another state."}, "notes": ["The moments are spins alone, and a site's is that within a sphere whose radius is about 0.4 of its atom's shortest bond."], "caution": "Some of these results are doubtful; see the notes after them.", "structure": {"cell": {"a": 5.054}, "sites": [["Ti", "6c", 0.25, 0, 0.5], ["Pd", "2a", 0, 0, 0]], "relaxed_in": "r²SCAN", "starting_structure": "a calculated one from the Materials Project"}, "values": {"magnetic_order": "ferrimagnetic", "kind_of_order_is_decided_in_this_method": false, "net_moment_μB_per_formula_unit": 0.51, "magnetisation_T": 0.093, "site_moments_μB": {"Ti": [0.4, -0.44]}, "spin_polarisation_at_fermi_level_percent": -1, "list_of_orders": [{"order": "the ground state's order (spins opposed in none of the Ti–Ti pairs at 2.53 Å and 2/3 at 3.10 Å)", "energy_meV_per_magnetic_atom": -5.6}, {"order": "spins opposed in half of the Ti–Ti pairs at 2.53 Å and half at 3.10 Å (0.3 μB on Ti)", "energy_meV_per_magnetic_atom": -4.0}, {"order": "spins opposed in none of the Ti–Ti pairs at 2.53 Å and all at 3.10 Å (0.4 μB on only 2/3 of the Ti)", "energy_meV_per_magnetic_atom": -3.4}, {"order": "spins opposed in half of the Ti–Ti pairs at 2.53 Å and all at 3.10 Å (0.3 μB on only 2/3 of the Ti)", "energy_meV_per_magnetic_atom": -1.7}, {"order": "parallel spins", "energy_meV_per_magnetic_atom": 0}]}, "ground_state": {"method": "r²SCAN", "program": "dft", "energy_above_hull_meV_per_atom": 0}, "notes_on_the_results": {"notes": ["By their coarse meshes of k-points, the list's energies can be several meV off.", "The polarisation is averaged over about 0.1 eV, and is negative since it favours the minority spin.", "The magnetic order is undecided, since the lowest states are too close to rank with confidence. One of them has opposed spins and no net moment, and the values are for another. Spins are parallel out to 2.53 Å, and opposed in 2/3 of the Ti–Ti pairs at 3.09 Å. DFT often gives a metal weak moments that the real one lacks, so this one's may not be real.", "This is the lowest state found from 11 collinear starts. The list's distances and energies, per Ti, are from rougher runs with fewer k-points, on the structure relaxed from parallel spins. With the two compared states relaxed and with the full k-points, this state lies 6.3 meV per Ti below parallel spins. The list leaves out further states, from −1.4 up."]}}